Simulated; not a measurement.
{"series": "H on O's site in monoclinic HfO2, at each charge, as a scatterer of heat", "what_changes": "the charge", "about": "These values are gathered from the members' own records, and the series may have further members that aren't given here. A pair of members is compared in the methods that have both. The methods disagree on it if two put it in opposite orders, each by more than any stated margin, and it's otherwise too close to tell if one is within that margin. Signs are counted likewise. A percentage is null where the mean size is within the margin. Agreement between methods doesn't show that they're right.", "quantities": [{"quantity": "the thermal resistivity that 1e20 defects per cm³ add at 300 K, in m K/kW", "methods_and_checks": ["Each value is from VASP's force constants in that method, our T-matrix for one defect, and phono3py's Boltzmann equation, with our own sum over the three lowest branches. HSE06 and PBEsol take part of their force constants from r²SCAN, so the three aren't independent. Scattering by free carriers is left out, and for dopants that give them the measured added resistivity is typically four times r²SCAN's. For other impurities r²SCAN's is typically off by a factor of 1.6, either way. Both missed our pass mark of 1.5. Defects nearly always lower the conductivity, so the tally of signs says little here."], "members": [{"member": "a charge of +1", "note": "It's at 4e (0.4295, 0.1655, 0.6568).", "r²SCAN": 6.23, "HSE06": 6.24, "PBEsol": 6.01}, {"member": "a charge of −1", "note": "It's rough in HSE06 and PBEsol, for a reason that its own record gives. It's at 4e (0.4295, 0.1655, 0.6568). In r²SCAN the guest has moved 0.5 Å off the site of the O that it replaces, so it isn't a plain substitution.", "r²SCAN": 23.0, "HSE06": 25.0, "PBEsol": 21.9}], "agreement": {"all methods": {"on_each_member's_sign": {"agree": 2, "disagree": 0}, "on_each_pair's_order": {"agree": 1, "disagree": 0}}, "HSE06 against r²SCAN": {"on_each_member's_sign": {"agree": 2, "disagree": 0}, "on_each_pair's_order": {"agree": 1, "disagree": 0}, "mean_difference": 1.0, "mean_absolute_difference_as_percent_of_the_mean_size": 6.9, "mean_absolute_difference_in_changes_between_members_as_percent_of_their_mean_size": 11.9}, "PBEsol against r²SCAN": {"on_each_member's_sign": {"agree": 2, "disagree": 0}, "on_each_pair's_order": {"agree": 1, "disagree": 0}, "mean_difference": -0.66, "mean_absolute_difference_as_percent_of_the_mean_size": 4.5, "mean_absolute_difference_in_changes_between_members_as_percent_of_their_mean_size": 5.2}}}, {"quantity": "the fall in the conductivity, as a mean over directions, at 300 K with 1e20 defects per cm³, in per cent", "methods_and_checks": ["Each value is from VASP's force constants in that method, our T-matrix for one defect, and phono3py's Boltzmann equation, with our own sum over the three lowest branches. HSE06 and PBEsol take part of their force constants from r²SCAN, so the three aren't independent. Scattering by free carriers is left out, and for dopants that give them the measured added resistivity is typically four times r²SCAN's. For other impurities r²SCAN's is typically off by a factor of 1.6, either way. Both missed our pass mark of 1.5. Defects nearly always lower the conductivity, so the tally of signs says little here."], "members": [{"member": "a charge of +1", "note": "It's at 4e (0.4295, 0.1655, 0.6568).", "r²SCAN": 7.5, "HSE06": 7.5, "PBEsol": 7.4}, {"member": "a charge of −1", "note": "It's rough in HSE06 and PBEsol, for a reason that its own record gives. It's at 4e (0.4295, 0.1655, 0.6568). In r²SCAN the guest has moved 0.5 Å off the site of the O that it replaces, so it isn't a plain substitution.", "r²SCAN": 23.1, "HSE06": 24.6, "PBEsol": 22.5}], "agreement": {"margin": 1.0, "all methods": {"on_each_member's_sign": {"agree": 2, "disagree": 0}, "on_each_pair's_order": {"agree": 1, "disagree": 0}}, "HSE06 against r²SCAN": {"on_each_member's_sign": {"agree": 2, "disagree": 0}, "on_each_pair's_order": {"agree": 1, "disagree": 0}, "mean_difference": 0.75, "mean_absolute_difference_as_percent_of_the_mean_size": 4.9, "mean_absolute_difference_in_changes_between_members_as_percent_of_their_mean_size": 9.6}, "PBEsol against r²SCAN": {"on_each_member's_sign": {"agree": 2, "disagree": 0}, "on_each_pair's_order": {"agree": 1, "disagree": 0}, "mean_difference": -0.35, "mean_absolute_difference_as_percent_of_the_mean_size": 2.3, "mean_absolute_difference_in_changes_between_members_as_percent_of_their_mean_size": 3.2}}}, {"quantity": "the guest's mean stiffness against being moved alone, as a change in per cent from that of the atom that it replaces", "methods_and_checks": ["Each value is from VASP's force constants in that method, our T-matrix for one defect, and phono3py's Boltzmann equation, with our own sum over the three lowest branches. HSE06 and PBEsol take part of their force constants from r²SCAN, so the three aren't independent. Scattering by free carriers is left out, and for dopants that give them the measured added resistivity is typically four times r²SCAN's. For other impurities r²SCAN's is typically off by a factor of 1.6, either way. Both missed our pass mark of 1.5."], "members": [{"member": "a charge of +1", "note": "It's at 4e (0.4295, 0.1655, 0.6568).", "r²SCAN": -71.0, "HSE06": -71.0, "PBEsol": -71.0}, {"member": "a charge of −1", "note": "It's rough in HSE06 and PBEsol, for a reason that its own record gives. It's at 4e (0.4295, 0.1655, 0.6568). In r²SCAN the guest has moved 0.5 Å off the site of the O that it replaces, so it isn't a plain substitution.", "r²SCAN": -71.0, "HSE06": -72.0, "PBEsol": -71.0}], "agreement": {"margin": 2.0, "all methods": {"on_each_member's_sign": {"agree": 2, "disagree": 0}, "on_each_pair's_order": {"agree": 0, "disagree": 0, "too_close_to_tell": 1}}, "HSE06 against r²SCAN": {"on_each_member's_sign": {"agree": 2, "disagree": 0}, "on_each_pair's_order": {"agree": 0, "disagree": 0, "too_close_to_tell": 1}, "mean_difference": -0.5, "mean_absolute_difference_as_percent_of_the_mean_size": 0.7, "mean_absolute_difference_in_changes_between_members_as_percent_of_their_mean_size": null}, "PBEsol against r²SCAN": {"on_each_member's_sign": {"agree": 2, "disagree": 0}, "on_each_pair's_order": {"agree": 0, "disagree": 0, "too_close_to_tell": 1}, "mean_difference": 0.0, "mean_absolute_difference_as_percent_of_the_mean_size": 0.0, "mean_absolute_difference_in_changes_between_members_as_percent_of_their_mean_size": null}}}]}